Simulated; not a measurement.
{"formula": "Bi6O8S", "space_group": "R-3", "property": "Bader charges", "method": {"name": "r²SCAN, with Bader's analysis of the density", "program": "our DFT code", "known_error": "In our tests on over 100 crystals, our DFT code's and VASP's mean charges of an element differed by 0.01 e in the median, and by about 0.3 e at most, in perchlorates, where our DFT code's match a calculation with all the electrons."}, "notes": ["A Bader charge is not an oxidation state: in a salt it's usually smaller, and in an alloy it also counts how the atoms share the space.", "Our own script averages the atoms' charges, and gives any maximum of the density on a bond between two like atoms of a non-metal or metalloid to those atoms.", "The values leave out spin–orbit coupling.", "The remaining notes are on the crystal's structure and ground state.", "With spin–orbit coupling a gap in r²SCAN is usually too narrow, so it needn't be nearer the real one than the gap without."], "caution": "The crystal's structure or ground state is in some doubt; see the notes after the results.", "structure": {"cell": {"a": 6.886, "c": 20.486}, "sites": [["Bi", "18f", 0.0004, 0.3203, 0.428], ["O", "6c", 0, 0, 0.404], ["O", "18f", 0.0528, 0.6417, 0.8002], ["S", "3a", 0, 0, 0]], "relaxed_in": "r²SCAN", "starting_structure": "a calculated one from the Alexandria database"}, "values": {"mean_charges_e": {"Bi": 1.83, "O": -1.24, "S": -1.11}, "mean_basin_volumes_Å3": {"Bi": 22.8, "O": 14.3, "S": 29.4}}, "ground_state": {"method": "r²SCAN", "program": "our DFT code", "energy_above_hull_meV_per_atom": 26, "magnetic_order": "none"}, "notes_on_the_results": {"notes": ["The remaining notes are on the crystal's structure and ground state.", "The crystal's relaxation moved far from the starting structure.", "Without spin–orbit coupling, a wide gap in r²SCAN of an oxide of Bi is typically within about 10% of the measured edge of absorption."]}, "run_times": {"this_property": ["Our DFT code, r²SCAN single point with Bader charges (15 atoms, 196 k-points): 5 s on 16 vCPUs (AMD EPYC)."]}}